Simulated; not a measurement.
{"material": "amorphous SiO₂/largely crystalline HfO₂ with an oxide layer of 75% Ce and 25% Nb", "family": "dipole layers between amorphous silica and largely crystalline hafnia", "design": {"dopant": "Nb", "codopant": "Ce", "share": 75}, "added_cations_1e14_per_cm2": {"Ce": 5.44, "Nb": 1.81}, "method": "Learned potentials made this structure. NEP89 quenched the two films, and PET-MAD relaxed them, and then, with every mass set to 25 u, melted the middle of the stack at 5000 K, held it at 3200 K for 4.5 ps, cooled it to 1400 K in 9 ps and then to 100 K, and relaxed it. r²SCAN at 500 eV (PAW, Γ point, dipole correction) then relaxed it for up to 12 steps, towards 0.12 eV/Å. Atoms tagged 0 stayed where the potentials put them, and those tagged 2 moved as one body. The undoped stacks' and crystalline oxides' values were calculated beforehand in the DFT code, with the same PAW files. A threshold shift is the vacuum step of a blank, which is the same stack with a layer of HfO₂, less this stack's.", "check_against_measurements": "This method missed its check: for six elements, differences between mean shifts were 0.32 V off, where 0.25 was allowed and predicting no change gives 0.44. That supports a large change's direction, and not its size. The other quantities are unchecked. No measured shift was compared for Ce. No measured shift was compared for Nb.", "limits": "There is no silicon channel, gate metal or fixed charge, and the layer was put at the interface by hand. The potentials have no explicit long-range electrostatics. PET-MAD's energies favour large dipoles more than r²SCAN's do, so it probably exaggerates differences between layers. The slab's free faces can set its gap. The melt's height is fixed by an assumed volume for each oxide, which the added thickness mostly repeats.", "note": "This is one small glass. Its step scatters from glass to glass by 0.6 to 1.2 V, depending on the layer, so only the mean of many is a prediction. A state's shares are as the DFT code divides it among the atoms, and another division would give other shares.", "zero_of_the_shifts": "The blank only adds HfO₂ to HfO₂, which should shift nothing, yet its vacuum step lies 0.26 ± 0.05 V from that of the stack with no layer, for an unknown cause. So the zero of these shifts is unsure by about that much, and those from the blank were mostly more negative than the measured ones.", "threshold_shift_of_all_cells_V": {"mean": -0.548, "standard_error": 0.058, "cells": 121, "mean_from_the_stack_with_no_layer": -0.285}, "r2SCAN": {"vacuum_step_hafnia_less_silica_eV": -0.374, "slab_gap_eV": 0.822, "highest_filled_state_shares": {"O": 0.95, "Si": 0.0, "Hf": 0.04, "Ce": 0.0, "Nb": 0.0}, "lowest_empty_state_shares": {"O": 0.04, "Si": 0.0, "Hf": 0.0, "Ce": 0.96, "Nb": 0.0}, "threshold_shift_V": -1.211, "largest_force_left_eV_per_angstrom": 0.105, "dopants": {"Ce": {"effective_coordination_number": 4.75, "oxygen_bond_angstrom": 2.211, "share_of_its_oxygens_on_Si": 0.35, "share_of_its_oxygens_on_Hf": 0.62}, "Nb": {"effective_coordination_number": 4.47, "oxygen_bond_angstrom": 1.912, "share_of_its_oxygens_on_Si": 0.1, "share_of_its_oxygens_on_Hf": 0.5}}, "Si_O_Si_bridges": 43, "oxygens_on_one_Si": 10, "O_O_bonds": 0}, "structure_from_the_learned_potentials": {"cell_angstrom": [10.5, 10.5, 30.0], "elements": "O O Si O O O O Si O O O Si O O O Si O Si Si O O O O O O O Si O Si Si O O O Si O O Si O Si O Si O O O O Si O O Si O Si O O O O Si O O Si O O Si Si O O Si Si O Si Si O O O Hf O Hf O Hf Hf Hf Hf Hf O O O O O Hf O O O O O O O Hf O Hf O Hf O Hf O O Hf O Hf O Hf O O O Hf O O O O Hf O O O O O Hf O Hf Hf O O O Hf O Hf O O O O Hf O Hf O O O O O O Ce O O O Ce Nb O Nb O Ce O O Ce O O O O O O O O Ce Ce", "tags": "0111011001111001111101001101100101010000011001100000110001111011000011011112221212222212111212112221222111221211112221221212112112111111222221211111111111111111111111111", "positions_angstrom": [[8.967, 6.445, 8.531], [9.204, 9.481, 18.906], [1.765, 2.43, 11.969], [5.065, 6.859, 10.023], [9.405, 0.626, 8.417], [2.093, 6.943, 18.692], [9.281, 5.213, 10.716], [9.169, 3.607, 6.662], [5.308, 5.463, 5.703], [7.891, 3.198, 11.141], [2.025, 7.556, 14.723], [5.305, 9.393, 13.062], [8.348, 1.766, 13.232], [7.286, 8.563, 8.295], [1.901, 3.538, 7.944], [2.029, 10.082, 11.259], [4.672, 10.394, 11.946], [2.016, 4.31, 9.364], [9.766, 10.396, 9.814], [2.95, 9.435, 10.09], [4.008, 9.13, 7.784], [3.588, 4.787, 9.59], [6.119, 5.39, 8.136], [0.86, 5.498, 9.204], [5.672, 3.235, 13.705], [2.243, 5.773, 12.51], [3.455, 10.267, 8.779], [8.478, 4.926, 13.188], [6.234, 7.028, 11.137], [6.698, 5.622, 6.584], [3.082, 10.198, 5.622], [8.951, 0.629, 10.968], [2.336, 0.606, 7.955], [9.876, 1.872, 13.855], [7.866, 4.524, 6.237], [2.555, 1.074, 11.597], [9.377, 0.523, 6.79], [7.292, 7.122, 6.228], [1.704, 3.716, 6.341], [3.676, 7.601, 5.488], [1.979, 0.696, 6.36], [4.568, 2.682, 11.269], [3.942, 7.765, 16.88], [3.804, 6.419, 7.668], [4.608, 0.813, 9.302], [0.012, 4.045, 15.946], [6.58, 1.05, 11.086], [8.884, 2.026, 6.338], [8.414, 7.812, 9.205], [9.402, 3.874, 8.247], [4.685, 5.792, 8.859], [0.396, 0.261, 6.213], [0.73, 10.445, 10.401], [3.838, 6.868, 20.524], [2.661, 4.949, 5.778], [9.754, 5.168, 9.152], [0.123, 4.007, 5.98], [2.543, 3.204, 13.14], [7.93, 1.664, 11.629], [7.161, 7.17, 16.505], [7.65, 7.537, 10.593], [7.172, 8.71, 6.661], [8.052, 4.707, 11.677], [4.076, 8.973, 14.011], [8.358, 9.813, 6.292], [4.127, 9.036, 6.167], [3.829, 6.07, 6.085], [2.122, 2.226, 5.784], [2.488, 9.018, 14.174], [4.983, 1.152, 10.912], [5.762, 9.239, 5.995], [9.601, 8.807, 9.556], [4.833, 0.511, 16.299], [3.879, 8.245, 19.038], [6.441, 4.575, 16.776], [3.829, 9.328, 22.977], [0.327, 5.447, 24.457], [2.076, 1.492, 24.08], [9.104, 6.907, 16.449], [7.324, 4.084, 22.987], [5.632, 5.726, 20.403], [2.077, 6.744, 24.085], [9.067, 5.495, 22.506], [7.329, 7.892, 24.512], [9.065, 0.244, 22.494], [0.327, 7.89, 24.508], [3.731, 9.554, 20.796], [0.326, 4.081, 22.982], [7.361, 1.575, 20.429], [5.569, 1.734, 18.631], [5.483, 9.509, 18.976], [5.58, 8.214, 22.696], [0.325, 4.306, 20.881], [2.076, 5.494, 22.502], [7.303, 9.677, 17.126], [0.307, 8.209, 19.113], [7.324, 2.639, 24.51], [7.326, 9.33, 22.977], [9.073, 2.968, 22.694], [8.998, 5.674, 20.376], [9.076, 8.214, 22.693], [0.325, 9.329, 22.979], [7.321, 0.197, 24.452], [1.886, 1.588, 18.573], [7.282, 8.424, 18.937], [7.344, 9.579, 20.733], [9.072, 1.494, 24.08], [5.575, 2.968, 22.696], [2.071, 0.371, 20.341], [5.578, 5.496, 22.504], [9.168, 4.259, 18.923], [0.292, 6.799, 20.537], [0.303, 3.002, 19.194], [9.152, 4.902, 16.302], [3.828, 0.194, 24.45], [2.078, 2.965, 22.691], [0.327, 2.638, 24.503], [9.103, 0.424, 20.345], [5.574, 0.245, 22.492], [3.827, 7.889, 24.508], [7.348, 4.401, 20.857], [2.077, 8.215, 22.693], [1.999, 9.506, 18.734], [5.578, 6.743, 24.09], [1.103, 5.213, 15.635], [2.255, 6.688, 16.646], [5.574, 1.49, 24.08], [5.61, 6.99, 18.672], [3.778, 1.58, 20.453], [0.318, 0.197, 24.45], [5.563, 0.491, 20.337], [2.04, 10.133, 15.268], [2.09, 5.638, 20.409], [3.759, 4.365, 20.845], [9.024, 6.986, 18.576], [0.386, 9.536, 20.824], [7.323, 5.448, 24.468], [9.075, 6.745, 24.089], [3.823, 2.637, 24.51], [3.827, 4.081, 22.984], [2.074, 0.242, 22.497], [7.35, 6.924, 20.482], [3.826, 5.447, 24.459], [0.356, 1.575, 20.655], [1.93, 4.277, 18.906], [1.824, 9.21, 12.63], [0.839, 0.456, 16.779], [10.051, 3.354, 14.534], [5.395, 5.805, 14.699], [3.705, 5.227, 16.918], [0.577, 6.181, 13.406], [6.495, 0.28, 15.878], [0.382, 7.897, 16.994], [5.383, 6.169, 16.491], [6.438, 10.017, 14.03], [4.281, 4.317, 12.641], [9.286, 1.636, 18.643], [5.78, 8.001, 12.318], [3.8, 3.087, 18.804], [0.445, 2.903, 16.962], [1.604, 3.357, 10.616], [9.693, 7.148, 14.505], [5.557, 4.278, 19.028], [6.545, 5.448, 11.545], [10.114, 0.804, 15.022], [0.329, 1.939, 12.548], [7.33, 2.047, 16.131], [7.238, 3.904, 14.899], [7.376, 2.949, 18.648]]}, "structure_after_r2SCAN": {"cell_angstrom": [10.5, 10.5, 30.0], "elements": "O O Si O O O O Si O O O Si O O O Si O Si Si O O O O O O O Si O Si Si O O O Si O O Si O Si O Si O O O O Si O O Si O Si O O O O Si O O Si O O Si Si O O Si Si O Si Si O O O Hf O Hf O Hf Hf Hf Hf Hf O O O O O Hf O O O O O O O Hf O Hf O Hf O Hf O O Hf O Hf O Hf O O O Hf O O O O Hf O O O O O Hf O Hf Hf O O O Hf O Hf O O O O Hf O Hf O O O O O O Ce O O O Ce Nb O Nb O Ce O O Ce O O O O O O O O Ce Ce", "tags": "0111011001111001111101001101100101010000011001100000110001111011000011011112221212222212111212112221222111221211112221221212112112111111222221211111111111111111111111111", "positions_angstrom": [[8.967, 6.445, 8.531], [9.307, 9.288, 18.508], [1.749, 2.4, 11.914], [5.066, 6.879, 9.99], [9.405, 0.626, 8.417], [2.115, 6.701, 18.386], [9.311, 5.215, 10.719], [9.169, 3.607, 6.662], [5.308, 5.463, 5.703], [7.98, 3.146, 10.989], [2.067, 7.416, 14.487], [5.292, 9.332, 12.97], [8.293, 1.707, 13.11], [7.286, 8.563, 8.295], [1.901, 3.538, 7.944], [2.019, 10.078, 11.21], [4.692, 10.355, 11.872], [2.022, 4.315, 9.356], [9.774, 10.358, 9.782], [2.935, 9.409, 10.06], [4.008, 9.13, 7.784], [3.593, 4.778, 9.567], [6.119, 5.39, 8.136], [0.86, 5.498, 9.204], [5.692, 3.059, 13.574], [2.473, 5.782, 12.269], [3.455, 10.267, 8.779], [8.408, 4.819, 13.104], [6.242, 6.99, 11.094], [6.698, 5.622, 6.584], [3.082, 10.198, 5.622], [8.88, 0.484, 10.935], [2.336, 0.606, 7.955], [9.84, 1.73, 13.676], [7.866, 4.524, 6.237], [2.583, 1.057, 11.562], [9.377, 0.523, 6.79], [7.292, 7.122, 6.228], [1.704, 3.716, 6.341], [3.676, 7.601, 5.488], [1.979, 0.696, 6.36], [4.493, 2.683, 11.232], [3.973, 7.589, 16.578], [3.804, 6.419, 7.668], [4.608, 0.813, 9.302], [0.053, 3.909, 15.682], [6.536, 1.099, 10.981], [8.884, 2.026, 6.338], [8.414, 7.812, 9.205], [9.402, 3.874, 8.247], [4.685, 5.792, 8.859], [0.396, 0.261, 6.213], [0.737, 10.477, 10.347], [3.88, 6.602, 20.183], [2.661, 4.949, 5.778], [9.754, 5.168, 9.152], [0.123, 4.007, 5.98], [2.415, 3.226, 13.109], [7.911, 1.618, 11.509], [7.179, 7.046, 16.103], [7.662, 7.545, 10.599], [7.172, 8.71, 6.661], [8.038, 4.642, 11.58], [4.054, 8.969, 13.927], [8.358, 9.813, 6.292], [4.127, 9.036, 6.167], [3.829, 6.07, 6.085], [2.122, 2.226, 5.784], [2.463, 8.937, 14.064], [4.94, 1.164, 10.891], [5.762, 9.239, 5.995], [9.643, 8.769, 9.517], [4.865, 0.365, 16.063], [3.896, 8.023, 18.745], [6.52, 4.503, 16.562], [3.854, 9.045, 22.628], [0.352, 5.164, 24.108], [2.101, 1.208, 23.732], [9.134, 6.795, 16.093], [7.349, 3.801, 22.638], [5.658, 5.468, 20.066], [2.102, 6.46, 23.736], [9.092, 5.211, 22.157], [7.354, 7.609, 24.163], [9.09, -0.04, 22.145], [0.352, 7.606, 24.159], [3.746, 9.285, 20.462], [0.351, 3.798, 22.634], [7.428, 1.311, 20.086], [5.614, 1.495, 18.337], [5.509, 9.26, 18.668], [5.605, 7.93, 22.348], [0.376, 4.05, 20.542], [2.101, 5.21, 22.153], [7.347, 9.502, 16.871], [0.34, 7.95, 18.81], [7.349, 2.356, 24.161], [7.351, 9.047, 22.629], [9.098, 2.684, 22.345], [9.014, 5.444, 20.047], [9.101, 7.93, 22.344], [0.35, 9.046, 22.63], [7.346, -0.086, 24.103], [1.853, 1.32, 18.24], [7.32, 8.192, 18.611], [7.413, 9.317, 20.37], [9.097, 1.21, 23.731], [5.6, 2.684, 22.347], [2.091, 0.114, 20.027], [5.603, 5.213, 22.155], [9.21, 4.029, 18.603], [0.309, 6.527, 20.208], [0.34, 2.788, 18.887], [9.229, 4.808, 16.05], [3.853, -0.089, 24.102], [2.103, 2.681, 22.342], [0.352, 2.354, 24.154], [9.158, 0.173, 20.01], [5.599, -0.039, 22.143], [3.852, 7.605, 24.159], [7.372, 4.132, 20.487], [2.102, 7.931, 22.344], [2.014, 9.257, 18.426], [5.603, 6.46, 23.741], [1.177, 5.026, 15.313], [2.288, 6.497, 16.356], [5.6, 1.207, 23.732], [5.658, 6.755, 18.316], [3.79, 1.303, 20.096], [0.344, -0.087, 24.101], [5.61, 0.248, 20.005], [1.936, 9.984, 15.183], [2.123, 5.371, 20.077], [3.769, 4.079, 20.486], [9.023, 6.786, 18.245], [0.4, 9.264, 20.489], [7.348, 5.164, 24.119], [9.1, 6.461, 23.74], [3.848, 2.353, 24.161], [3.852, 3.797, 22.635], [2.099, -0.042, 22.149], [7.359, 6.667, 20.159], [3.852, 5.163, 24.11], [0.39, 1.328, 20.347], [1.97, 4.036, 18.551], [1.792, 9.179, 12.547], [0.609, 0.234, 16.652], [10.017, 3.212, 14.317], [5.411, 5.616, 14.4], [3.755, 5.061, 16.565], [0.714, 6.04, 13.119], [6.536, 0.166, 15.687], [0.409, 7.709, 16.686], [5.415, 6.061, 16.219], [6.494, 9.931, 13.863], [4.272, 4.293, 12.665], [9.396, 1.37, 18.276], [5.745, 7.907, 12.294], [3.818, 2.809, 18.461], [0.469, 2.743, 16.676], [1.571, 3.345, 10.578], [9.794, 7.015, 14.178], [5.546, 4.031, 18.692], [6.555, 5.388, 11.404], [10.021, 0.625, 14.814], [0.308, 1.803, 12.388], [7.376, 1.911, 15.992], [7.264, 3.752, 14.724], [7.395, 2.756, 18.364]]}, "run_times": ["melt and quench of 2 cells with the learned potential PET-MAD, 64 runs (169 atoms): 2,095 to 5,695 s each on 4 vCPUs (AMD EPYC, Intel Xeon).", "r²SCAN relaxation, 127 runs (169 atoms): 546 to 6,864 s each on 16 vCPUs (AMD EPYC, Intel Xeon).", "HSE06 single point, 4 runs (169 atoms): 672 to 1,962 s each on 16 vCPUs (AMD EPYC, Intel Xeon).", "r²SCAN relaxation, with no result as it passed its time limit: 21,604 s on 16 vCPUs (Intel Xeon)."]}